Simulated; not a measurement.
{"formula": "Ba2SnO4", "space_group": "I4/mmm", "property": "a calculation that gave no result", "of": {"calculation": "a search for hops corrected by DFT", "settings": {"ion": "Ba", "by": "vacancy", "directions": 3}}, "method": {"name": "a search for hops corrected by DFT, for the crystal as relaxed in r²SCAN", "program": "UPET 0.3.1, and the DFT code"}, "notes": ["The remaining notes are on the crystal's structure and ground state.", "The gap in r²SCAN is typically 20 to 30% too narrow, by our tests."], "structure": {"cell": {"a": 4.158, "c": 13.315}, "sites": [["Ba", "4e", 0, 0, 0.3539], ["Sn", "2a", 0, 0, 0], ["O", "4c", 0, 0.5, 0], ["O", "4e", 0, 0, 0.1552]], "relaxed_in": "r²SCAN", "starting_structure": "a measured one from the Crystallography Open Database"}, "ground_state": {"method": "r²SCAN", "program": "dft", "energy_above_hull_meV_per_atom": 0, "magnetic_order": "none"}, "notes_on_the_results": {"notes": ["No barrier is given for Ba by vacancies in all three directions, since one candidate hop's saddle wasn't reached or wasn't sought, and the learned potential's rough energy halfway along it leaves open that this hop gives a lower path. The search ran in the learned potential PET-MAD, in a supercell of 63 atoms that repeats every 11.1 Å, with the crystal's lattice held. The vacancy is made by removing Ba²⁺, against a uniform background charge. Energies are counted from the vacancy's lowest form, and the potential's values, with the same correction for the cell's size, are in brackets. Those come from structures that the potential relaxed and DFT didn't. The hop calculated in r²SCAN is one of 3.89 Å along c, with its saddle at 3.93 eV (4.02). For the lowest vacancy, DFT's energy is that of a structure which the potential relaxed and DFT didn't. The potential's own energies, on structures that it relaxed and DFT didn't, give 4.02 eV. Taken as they stand, DFT's give a path in all three directions at 3.93 eV, which includes +0.03 eV for the cell's size, from structures that the potential relaxed and DFT didn't. That figure fails a check, so it may be far off, and doesn't count as a value. The path also needs 1 other kind of hop, with a lower saddle, which only the potential calculated. In the supercell the potential has 1.75 eV for the saddle that limits its own easiest path, and on the same structures, with no atom moved, a second potential, PET-OMat, has 1.80 eV."]}, "run_times": {"this_calculation": ["The learned potential PET-MAD, relaxations and nudged elastic bands for a vacancy's hops (62 atoms, at least 3 paths, minima and saddles relaxed again with 251 atoms): 6.8 min on 16 vCPUs (AMD EPYC).", "The learned potential PET-MAD, finite-difference Hessian to precondition DFT's steps, 2 runs (62 atoms): 52 to 68 s each on 4 vCPUs (AMD EPYC).", "r²SCAN single point, 3 runs (62 atoms, 1 k-point, charged cell): 13 to 19 s each on 4 vCPUs (AMD EPYC), summing to 48 s.", "Together these used 2.0 vCPU-hours."]}}